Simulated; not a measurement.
{"formula": "OsTe2", "space_group": "Pa-3", "property": "relaxed structure and ground state", "method": {"name": "r²SCAN+D3", "program": "dft", "in_general": "The crystal is relaxed with density functional theory in a plane-wave PAW code, using r²SCAN+D3, with spin. That is r²SCAN, a meta-GGA functional, with the D3(BJ) correction for dispersion forces. DFT starts from a learned potential's guess (PET-MAD or PET-OMat) where that lies near the starting structure, and from the starting structure too where the guess goes far. A few collinear magnetic orders are tried wherever a moment survives, and the relaxation keeps the starting symmetry unless such an order lowers it. All this is at 0 K, for perfectly ordered crystals, without zero-point energy, spin–orbit coupling or a Hubbard U. D3 adds an attraction between pairs of atoms, whose strength goes by their elements and their numbers of neighbours. It is used with Becke–Johnson damping and without its three-body term. D4 has one, but its pair terms differ too, since they depend on charges and have other fitted numbers. In the binding between layers, chains or molecules, that difference outweighed the triples in about half of 38 crystals that we compared. For some elements the pairs' strength can change abruptly with the number of neighbours, which put steps of up to 75 meV per atom in the energies of their measured crystals as we scaled the cells. Such steps turned up with Cr, Mn, Fe, Co, Ni, Ge, Mo, Tc, Ru, Pd, In, Sn, W, Re, Tl and Pb, though seldom with some of them."}, "values": {"volume_Å3_per_atom": 21.96, "density_g_per_cm3": 11.23, "formation_energy_eV_per_atom": -0.167, "band_gap_eV": 0.0, "magnetic_order": "none"}, "structure": {"cell": {"a": 6.411}, "sites": [["Os", "4a", 0, 0, 0], ["Te", "8c", 0.3729, 0.3729, 0.3729]], "relaxed_in": "r²SCAN+D3", "starting_structure": "a measured one from the Crystallography Open Database", "before_relaxation": {"space_group": "Pa-3", "cell": {"a": 6.397}, "sites": [["Os", "4a", 0, 0, 0], ["Te", "8c", 0.3729, 0.3729, 0.3729]]}}, "measured": ["Measured at an unlisted temperature: a = 6.397 Å (Stingl et al., Zeitschrift für Kristallographie 202, 163, 1992; COD 8104490). The relaxed volume is 0.7% larger. In the measured cell, the relaxed fractional coordinates put every atom within 0.01 Å of its measured place."], "notes_on_the_results": {"notes": ["Relaxed OsTe₂: space group Pa-3, 12 atoms in the primitive cell, 21.96 Å³ per atom, 11.23 g/cm³", "Neighbours: Os has 6 Te at 2.65 Å [OsTe₆ octahedron, angles 85 to 95°]. Te has 3 Os at 2.65 Å and 1 Te at 2.82 Å.", "Formation energy: −0.167 eV per atom, from hcp Os (space group P6_3/mmc) and trigonal Te (space group P3_121).", "Magnetism: no moments. No lower state came from starting with parallel spins.", "Band gap (r²SCAN+D3): none, or under 0.05 eV, as the valence and conduction bands touch or nearly do. They are at most 0.02 eV apart, and the search goes no further. The density of states at the Fermi level, averaged over about 0.1 eV, is under 0.02 per eV per atom."]}, "run_times": {"this_calculation": ["r²SCAN+D3 single point, 5 runs (12 atoms): from 5 s (128 k-points, light settings) to 16 s (128 k-points, spin-polarised, light settings) on 4 vCPUs (AMD EPYC), summing to 53 s.", "r²SCAN+D3 relaxation (12 atoms, 128 k-points, 6 steps): 17 s on 4 vCPUs (AMD EPYC).", "r²SCAN+D3 single point with band energies, 2 runs (12 atoms, 250 k-points): 8 s (bands at 61 k-points) and 11 s (bands at 196 k-points) on 16 vCPUs (AMD EPYC).", "r²SCAN+D3 single point with band energies (12 atoms, 250 k-points, bands at 9 k-points): 9 s on 4 vCPUs (AMD EPYC).", "s-dftd3, D3 dispersion energies at several volumes (12 atoms): 1 s on 4 vCPUs (AMD EPYC).", "Together these used 10 vCPU-minutes."]}}